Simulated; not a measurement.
{"formula": "MnNb3Se6", "space_group": "P6_322", "property": "magnetic ground state among collinear orders", "method": {"name": "r²SCAN", "program": "dft", "known_error": "On metals of V to Ni other than oxides and halides in our tests, it told rightly whether a magnet has a net moment or is an antiferromagnet in 82 of 96, made strong magnets' net moments 14% too large on average, and gave moments to 13 of 22 that have no magnetic order. Its competing phases and elements may have used one too. Put on one zero, their energies agreed within 0.13 meV per atom in nine of ten, but about one magnetic run in fifty ended in another state."}, "notes": ["The moments are spins alone, and a site's is that within a sphere whose radius is about 0.4 of its atom's shortest bond.", "A label such as Nb2 counts that element's sites, in the structure's order.", "The polarisation is averaged over about 0.1 eV.", "Moments that are too large can reverse the polarisation's sign, as they do in iron.", "In our tests r²SCAN made most magnetic metals' net moments too large, a few by over half. A weak moment can be several times too large, and even a large one may not be real.", "Without a U, r²SCAN can turn an insulating sulfide or selenide with moments into a metal, as r²SCAN did GaV₄S₈ in our tests, though most such metals had no gap in HSE06 either."], "caution": "Some of these results are doubtful; see the notes after them.", "structure": {"cell": {"a": 6.076, "c": 13.158}, "sites": [["Mn", "2c", "1/3", "2/3", 0.25], ["Nb", "2a", 0, 0, 0], ["Nb", "4f", "1/3", "2/3", 0.0008], ["Se", "12i", 0.006, 0.3337, 0.8744]], "relaxed_in": "r²SCAN", "starting_structure": "a calculated one from the Materials Cloud three-dimensional crystals database, as copied in the data set Massive Atomic Diversity"}, "values": {"magnetic_order": "ferromagnetic", "kind_of_order_is_decided_in_this_method": true, "net_moment_μB_per_formula_unit": 4.35, "magnetisation_T": 0.24, "site_moments_μB": {"Mn": 4.22, "Nb2": -0.07}, "spin_polarisation_at_fermi_level_percent": 44, "list_of_orders": [{"order": "parallel spins", "energy_meV_per_magnetic_atom": 0}, {"order": "spins opposed in 2/3 of the Mn–Mn pairs at 6.08 Å and 2/3 at 7.46 Å", "energy_meV_per_magnetic_atom": 6.7}, {"order": "spins opposed in 2/3 of the Mn–Mn pairs at 6.08 Å and half at 7.46 Å", "energy_meV_per_magnetic_atom": 9.8}, {"order": "spins opposed in 2/3 of the Mn–Mn pairs at 6.08 Å and 1/3 at 7.46 Å", "energy_meV_per_magnetic_atom": 10.8}]}, "ground_state": {"method": "r²SCAN", "program": "dft", "energy_above_hull_meV_per_atom": 0}, "notes_on_the_results": {"notes": ["By their coarse meshes of k-points, the list's energies can be several meV off.", "This is the lowest state found from eight collinear starts. The list's distances and energies, per Mn, are from rougher runs with fewer k-points, on the structure relaxed from parallel spins. With the two compared states relaxed and with the full k-points, the best other state lies 5.9 meV per Mn higher. The list leaves out further states, from +12.7 up."]}}